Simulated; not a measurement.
{"formula": "KNa2CoO4", "space_group": "I-42m", "property": "band gap", "method": {"name": "HSE06, without phonons or spin–orbit coupling", "program": "dft", "known_error": "In our tests on 44 magnetic insulators of 3d metals, HSE06 missed the measured gap, mostly an edge of absorption, by 0.7 eV on average, and was usually too wide."}, "notes": ["Whether the gap is direct is judged in the zone of the magnetic cell, which is 4 times as large as the crystal's primitive cell and folds its bands.", "The remaining notes are on the crystal's structure and ground state.", "r²SCAN+U can choose the wrong magnetic order, or give one to a crystal that really has none."], "structure": {"cell": {"a": 5.805, "c": 6.905}, "sites": [["K", "2a", 0, 0, 0], ["Na", "4d", 0, 0.5, 0.25], ["Co", "2b", 0, 0, 0.5], ["O", "8i", 0.186, 0.186, 0.3818]], "relaxed_in": "r²SCAN+U (U = 2.3 eV on Co)", "starting_structure": "a calculated one from the Alexandria database"}, "values": {"band_gap_eV": 2.33, "gap_type": "indirect, but nearly direct", "least_direct_gap_eV": 2.35, "sizes_of_the_largest_moments_within_atomic_spheres_μB": {"Co": 2.46, "O": 0.28}}, "ground_state": {"method": "r²SCAN+U", "program": "dft", "energy_above_hull_meV_per_atom": 90, "band_gap_eV": 1.15, "magnetic_order": "antiferromagnetic"}, "run_times": {"this_property": ["HSE06 single point with band energies (32 atoms, 16 k-points, bands at 2 k-points, spin-polarised): 67 s on 16 vCPUs (Intel Xeon)."]}}